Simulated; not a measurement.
{"formula": "Sr2SiO4", "space_group": "P2_1/c", "property": "band gap under pressure", "method": {"name": "r²SCAN, from cells of slightly less and more volume with the shape and atoms relaxed, at 0 K", "program": "dft", "known_error": "In our tests of r²SCAN on nine mostly stiff crystals without moments, the gap's dE/d ln V was on average 1.0 eV from the measured one and its dE/dP 7 meV per GPa, though a soft crystal's error per GPa can be many times that."}, "notes": ["The remaining notes are on the crystal's structure and ground state.", "The gap in r²SCAN is typically 20 to 30% too narrow, by our tests."], "values": {"gap_slope_with_pressure_meV_per_GPa": 78.3, "gap_slope_with_log_volume_eV": -7.13, "least_direct_gap_slope_with_log_volume_eV": -7.25, "hydrostatic_bulk_modulus_GPa": 91.0}, "structure": {"cell": {"a": 5.673, "b": 7.089, "c": 11.01, "beta": 117.85}, "sites": [["Sr", "4e", 0.0296, 0.0003, 0.3026], ["Sr", "4e", 0.3135, 0.1579, 0.0767], ["Si", "4e", 0.3395, 0.7212, 0.0813], ["O", "4e", 0.155, 0.6774, 0.6412], ["O", "4e", 0.2429, 0.6816, 0.4292], ["O", "4e", 0.2909, 0.0042, 0.5698], ["O", "4e", 0.3459, 0.2308, 0.8221]], "relaxed_in": "r²SCAN", "starting_structure": "a calculated one from the Materials Project"}, "ground_state": {"method": "r²SCAN", "program": "dft", "energy_above_hull_meV_per_atom": 0, "band_gap_eV": 5.4, "magnetic_order": "none"}, "notes_on_the_results": {"notes": ["With 2% less and more volume (steps of 0.02 in ln V), and the shape and atoms relaxed, the pressure changes by +1.89 and −1.75 GPa, which is a bulk modulus of 91.0 GPa. Each 1% of volume changes a by 0.40%, b by 0.26% and c by 0.30%, and the angles too.", "The r²SCAN gap changes by +143 meV when squeezed and by −142 meV when stretched, so dE/d ln V is −7.13 eV and dE/dP is 78.3 meV per GPa.", "The least direct gap changes by +145 meV when squeezed and by −145 meV when stretched, so its dE/d ln V is −7.25 eV and its dE/dP is 79.6 meV per GPa."]}, "run_times": {"this_property": ["r²SCAN relaxation in a fixed cell, 9 runs (28 atoms, 96 k-points): from 11 s (1 step) to 3.6 min (7 steps) on 16 vCPUs, summing to 9.2 min.", "r²SCAN single point with band energies, 3 runs (28 atoms, bands at 35 k-points): from 6 s to 10 s (both of those: 24 k-points) on 16 vCPUs (AMD EPYC), summing to 26 s.", "Together these used 2.6 vCPU-hours."]}}